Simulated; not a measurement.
{"step": "CH3I* → CH3* + I*", "face": "Pt(111)", "about": "Part of a network of reactions for the thermal atomic layer deposition of Pt on itself. The slab was cut from the crystal at rev-vdW-DF2's lattice (a = 3.954 Å), and is 6.8 Å thick, with its lowest 50% of atoms held. In rev-vdW-DF2's tests of this slab with Cl, CO and an adatom, a finer k-mesh than the energies' moved an energy of adsorption by up to 0.02 eV (1.5%), a wider cell (where the site was the same) by 0.03 eV (1.7%), and more held layers by 0.04 eV (2.7%), where the percentages are of those energies' mean size.", "method": "Plane-wave PAW DFT in our DFT code. rev-vdW-DF2 made the structures and vibrations, from starts that learned potentials proposed, and r²SCAN+rVV10, optB88-vdW and RPBE are single points on those structures. optB88-vdW is close kin to rev-vdW-DF2, so their agreement shows little, and RPBE has no dispersion, so it binds large fragments too weakly. A star marks what is adsorbed. Each fragment is alone in its cell on a clean face, where a film that grows is crowded and rough. Energies are electronic, with no zero-point energy unless they say so. The slab is Pt76, with its lowest 38 atoms held, in a cell of 1.29 nm² by 25 Å, with a dipole correction. Its k-mesh is 2×2 shifted for structures and 3×3 shifted for energies, which are extrapolated from a Gaussian smearing of 0.2 eV. Each energy had a search for lower electronic states. rev-vdW-DF2's also tested for a magnet, and the other methods have spin only where it found one. Wavenumbers are with the slab held still, so by the reduced mass the stretch of a bond to one of its atoms is too low, by up to about half where that atom is much the lighter. Reactants and products are each at their lowest found, and apart, from runs that aren't among those timed here. Free molecules and solids were relaxed in rev-vdW-DF2 too, in cells and meshes of their own, and each method has one cutoff for them and the slab. Atoms count as bonded within 1.22 times the sum of their covalent radii plus 0.1 Å, and hollows of different stacking aren't told apart.", "search": "The learned potential PET-MAD began 18 scans and 40 guesses with the bonds half made, and refined the lowest, which it also tried at 24 other places. Another learned potential climbed from 32 copies of the lowest tops. DFT tried 2 of the lowest paths, and a lower one may exist. Moves between sites and conformers are taken to be faster than the step. One calculator jumped between all these structures, which is the likely cause of any warning on its trajectory's energy.", "known_errors": ["Against 15 barriers of small molecules on Ru, Rh, Ir and NiAl, derived from measurements (three are those of functionals that match molecular beams, one of them RPBE), the mean absolute error was 0.41 eV (46% of the mean size) in rev-vdW-DF2, 0.50 (55%) in r²SCAN+rVV10, 0.35 (39%) in optB88-vdW and 0.16 (18%) in RPBE. On average rev-vdW-DF2 put the 7 from the gas 0.56 eV (77%) too low, the 5 splittings on the surface 0.29 eV (31%) too low and the 3 recombinations 0.28 eV (22%) too high. In rev-vdW-DF2, 29 differences between them of over 0.2 eV (0.87 on average) were 58% off, and 86% had the right sign. So rev-vdW-DF2 missed our pass mark (0.2 eV and 25%, with differences under 50% off and 85% right in sign). RPBE met it. Trends between faces are barely tested. No measured case had a halogen, a precursor or a large ligand, or was on Mo or a silicide.", "A random 162 steps were searched again on PET-MAD alone, about three times as hard and from another seed. In rev-vdW-DF2 its top was over 0.1 eV lower (about 14% of a typical barrier) in 24, and that much higher in 11. Only 10 of the lower ones were converged saddles that lead to the products, and those were at most 0.5 eV lower.", "As a test of the program alone, VASP made r²SCAN+rVV10 single points on the same structures for 1099 steps of smaller fragments without spin. Its barriers differed from our DFT code's by a mean 0.004 eV (0.6% of their mean size), and by at most 0.03."], "outcome": "The top is a saddle that was converged on DFT's forces, with a negative curvature along its mode. DFT relaxations from its two sides gave the structures before and after it. Those could stop at 0.05 eV/Å, so either may be a shelf and no true minimum.", "top_above_the_reactants_eV": {"rev-vdW-DF2": 0.61, "r²SCAN+rVV10": 0.56, "optB88-vdW": 0.68, "RPBE": 0.86, "range": "0.30 eV, 44% of their mean size (0.12 eV without RPBE)"}, "top_above_the_free_molecule_eV": {"rev-vdW-DF2": -0.45, "r²SCAN+rVV10": -0.7, "optB88-vdW": -0.39, "RPBE": 0.6, "range": "1.30 eV, 243% of their mean size (0.31 eV without RPBE)", "signs": "differ, but only by RPBE's"}, "reaction_energy_eV": {"rev-vdW-DF2": -1.28, "r²SCAN+rVV10": -1.53, "optB88-vdW": -1.2, "RPBE": -1.01, "range": "0.52 eV, 41% of their mean size (0.33 eV without RPBE)", "signs": "agree"}, "rates": {"about": "By transition-state theory, at kT/h over the highest in free energy of the top and the two sides, with no tunnelling, diffusion or count of equivalent paths. Where two fragments meet, a constant is per site, and is to be multiplied by both coverages. The adsorbate's atoms vibrate harmonically on a rigid slab, with imaginary modes and those under 50 cm⁻¹ raised to that, which understates the entropy of what is loosely bound.", "°C": [200, 300, 400], "forward": {"rev-vdW-DF2_zero_point_change_to_the_top_eV": -0.08, "rev-vdW-DF2_prefactor_over_the_top_at_300_°C_per_s": "3.2e+12", "log10_rate_constant_per_s": {"rev-vdW-DF2": [6.9, 7.9, 8.7], "r²SCAN+rVV10": [7.4, 8.3, 9.0], "optB88-vdW": [6.1, 7.3, 8.1], "RPBE": [4.2, 5.7, 6.8], "range": [3.2, 2.6, 2.2], "range_without_RPBE": [1.3, 1.0, 0.9]}}, "backward": {"rev-vdW-DF2_zero_point_change_to_the_top_eV": -0.07, "rev-vdW-DF2_prefactor_over_the_top_at_300_°C_per_s": "6.3e+12", "log10_rate_constant_per_s": {"rev-vdW-DF2": [-6.6, -3.2, -0.7], "r²SCAN+rVV10": [-8.8, -5.0, -2.3], "optB88-vdW": [-6.6, -3.1, -0.7], "RPBE": [-6.4, -3.0, -0.6], "range": [2.4, 2.0, 1.7], "range_without_RPBE": [2.2, 1.9, 1.6]}}, "from_the_gas": {"about": "Of an ideal gas that is trapped at every collision, and then either leaves or takes this step, on 15 sites a nm².", "collisions_per_site_and_s_at_10_Pa": [6800.0, 6200.0, 5700.0], "log10_chance_per_collision": {"rev-vdW-DF2": [0.0, 0.0, 0.0], "r²SCAN+rVV10": [0.0, 0.0, 0.0], "optB88-vdW": [0.0, -0.1, -0.1], "RPBE": [-9.0, -7.8, -6.9], "range": [9.0, 7.8, 6.9], "range_without_RPBE": [0.0, 0.1, 0.1]}}}, "in_rev-vdW-DF2": {"apart": {"CH3I*": "I to 1 Pt", "CH3*": "C to 1 Pt", "I*": "I to 3 Pt"}, "along_the_path": {"before": {"eV_against_the_top_on_the_structures_mesh": -0.6, "parting_C1–I5_Å": 2.21, "bonded": "I to 3 Pt"}, "top": {"eV_against_the_top_on_the_structures_mesh": 0.0, "parting_C1–I5_Å": 2.67, "bonded": "I to 3 Pt"}, "after": {"eV_against_the_top_on_the_structures_mesh": -1.77, "parting_C1–I5_Å": 3.61, "bonded": "C to 1 Pt; I to 3 Pt"}}, "at_the_top": {"bonds_to_the_slab_Å": {"I5–Pt(s)": [2.63, 2.63, 2.8]}, "own_bonds_Å": {"C1–H2": 1.09, "C1–H3": 1.09, "C1–H4": 1.1}, "bader_charge_e": 0.33, "bader_charges_e": {"C1": -0.17, "H2": 0.06, "H3": 0.06, "H4": 0.07, "I5": 0.31}, "work_function_eV": {"clean": 5.95, "with_it": 5.15}, "d_band_centre_of_the_bonded_atoms_when_clean_eV": -2.18, "largest_move_of_a_slab_atom_Å": 0.16, "wavenumbers_cm-1": "388i 60 66 91 113 128 172 469 633 955 1336 1345 2886 3063 3158", "structure_Å": "C1 0.00 0.00 2.82; H2 0.59 0.69 3.43; H3 -0.86 -0.48 3.29; H4 0.62 -0.70 2.24; I5 -1.50 2.07 2.05; Pt(s) -2.39 0.69 0.00; Pt(s) -2.67 3.65 0.06; Pt(s) 0.07 2.53 0.00"}}, "notes": ["No barrier was sought between the gas and its adsorbed state."], "run_times": ["a search for a fragment's poses with the learned potential PET-MAD (81 atoms): 142 s on 16 vCPUs (Intel Xeon).", "a search for a step's saddles with the learned potential PET-MAD (81 atoms): 1,463 s on 16 vCPUs (AMD EPYC).", "rev-vdW-DF2 search for a saddle and its ends in our DFT code, with the learned potential PET-MAD choosing the steps (81 atoms): 1,784 s on 16 vCPUs (AMD EPYC).", "rev-vdW-DF2 relaxation of a slab in our DFT code (76 atoms): 85 s on 16 vCPUs (Intel Xeon).", "rev-vdW-DF2 single point on a slab in our DFT code, with a search for lower electronic states, 3 runs (76 to 81 atoms): 26 to 890 s each on 16 vCPUs (AMD EPYC, Intel Xeon).", "r²SCAN+rVV10 single point on a slab in our DFT code, with a search for lower electronic states, 2 runs (76 to 81 atoms): 201 to 397 s each on 16 vCPUs (AMD EPYC, Intel Xeon).", "optB88-vdW single point on a slab in our DFT code, with a search for lower electronic states, 2 runs (76 to 81 atoms): 106 to 219 s each on 16 vCPUs (AMD EPYC, Intel Xeon).", "RPBE single point on a slab in our DFT code, with a search for lower electronic states, 2 runs (76 to 81 atoms): 88 to 97 s each on 16 vCPUs (Intel Xeon).", "searches for saddles and their ends with a learned potential, and not DFT (81 atoms): 11 s on one shared H100.", "rev-vdW-DF2 force constants of an adsorbate by finite differences in our DFT code (81 atoms): 837 s on 16 vCPUs (Intel Xeon)."]}